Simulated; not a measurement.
{"formula": "C2H14CuF8N2O4V2", "space_group": "P-1", "property": "band gap and magnetic moments under pressure", "method": {"name": "r²SCAN+U+rVV10 (U = 1 eV on V), from cells of slightly less and more volume with the shape and atoms relaxed, at 0 K", "program": "dft", "known_error": "In our tests of r²SCAN on nine mostly stiff crystals without moments, the gap's dE/d ln V was on average 1.0 eV from the measured one and its dE/dP 7 meV per GPa, though a soft crystal's error per GPa can be many times that, and those tests say nothing of a magnet's slopes."}, "notes": ["Its molecules, chains or layers are only weakly bound to one another, so the modulus, and any slope per GPa, is rough.", "The remaining notes are on the crystal's structure and ground state.", "r²SCAN binds monovalent Cu in oxides too weakly against divalent Cu and the metal, by about 0.1 eV for each Cu atom in our test against measurement. So it makes Cu₂O unstable against CuO and Cu, though the real one is stable.", "r²SCAN+U+rVV10 can choose the wrong magnetic order, or give one to a crystal that really has none."], "caution": "Some of these results are doubtful; see the notes after them.", "structure": {"cell": {"a": 6.631, "b": 6.742, "c": 7.341, "alpha": 82.57, "beta": 67.08, "gamma": 72.39}, "sites": [["N", "2i", 0.0937, 0.4704, 0.2268], ["H", "2i", 0.0317, 0.4069, 0.7974], ["H", "2i", 0.1222, 0.6508, 0.5216], ["H", "2i", 0.1219, 0.3485, 0.1419], ["H", "2i", 0.1664, 0.2799, 0.4547], ["H", "2i", 0.2441, 0.5117, 0.1815], ["H", "2i", 0.2516, 0.8373, 0.6712], ["H", "2i", 0.3164, 0.6766, 0.8288], ["Cu", "1a", 0, 0, 0], ["V", "2i", 0.4491, 0.85, 0.2026], ["C", "2i", 0.0262, 0.407, 0.4384], ["O", "2i", 0.1878, 0.7825, 0.8082], ["O", "2i", 0.3592, 0.884, 0.4368], ["F", "2i", 0.1557, 0.8816, 0.1819], ["F", "2i", 0.2262, 0.2189, 0.8688], ["F", "2i", 0.4469, 0.1362, 0.1156], ["F", "2i", 0.492, 0.5603, 0.179]], "relaxed_in": "r²SCAN+U+rVV10 (U = 1 eV on V)", "starting_structure": "a measured one from the Crystallography Open Database"}, "values": {"gap_slope_with_pressure_meV_per_GPa": 22.4, "gap_slope_with_log_volume_eV": -0.83, "least_direct_gap_slope_with_log_volume_eV": -0.87, "log_moment_slope_with_log_volume": 0.05, "hydrostatic_bulk_modulus_GPa": 37.1}, "ground_state": {"method": "r²SCAN+U+rVV10", "program": "dft", "energy_above_hull_meV_per_atom": 83, "band_gap_eV": 0.92, "magnetic_order": "ferrimagnetic", "kind_of_order_is_decided_in_this_method": false}, "notes_on_the_results": {"notes": ["With 2% less and more volume (steps of 0.02 in ln V), and the shape and atoms relaxed, in the same magnetic order, the pressure changes by +0.78 and −0.71 GPa, which is a bulk modulus of 37.1 GPa. Each 1% of volume changes a by 0.12%, b by 0.54% and c by 0.45%, and the angles too.", "The r²SCAN+U+rVV10 gap changes by +16 meV when squeezed and by −18 meV when stretched, so dE/d ln V is −0.83 eV and dE/dP is 22.4 meV per GPa.", "The least direct gap changes by +17 meV when squeezed and by −18 meV when stretched, so its dE/d ln V is −0.87 eV and its dE/dP is 23.5 meV per GPa.", "The integral of the spin density's size, which is 0.11 μB per atom, changes by −0.10% when squeezed and by +0.08% when stretched, so d ln m/d ln V is 0.05. The net moment doesn't change.", "A slope of under 1 eV in the volume is within the method's error, so even its sign is unsure.", "The remaining notes are on the crystal's structure and ground state.", "The magnetic order is undecided, since the lowest states are too close to rank with confidence.", "The crystal has moments on Cu, which has no U, and in our tests on such compounds the gap in r²SCAN+U+rVV10 was typically a third of HSE06's."]}, "run_times": {"this_property": ["r²SCAN+U+rVV10 relaxation in a fixed cell, 11 runs (33 atoms, 140 k-points, spin-polarised): from 45 s (1 step) to 3.7 min (8 steps) on 16 vCPUs (AMD EPYC), summing to 24 min.", "r²SCAN+U+rVV10 single point with band energies, 3 runs (33 atoms, 140 k-points, bands at 70 k-points, spin-polarised): 33 to 38 s each on 16 vCPUs (AMD EPYC), summing to 1.8 min.", "Together these used 6.9 vCPU-hours."]}}